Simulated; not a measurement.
{"formula": "Ti3Sb", "space_group": "I4/mcm", "property": "altermagnetism and spin splitting", "method": {"name": "r²SCAN", "program": "dft", "known_error": "Its classing of a given order agreed with a second analysis for all 137 antiferromagnets in our tests, so it is as sure as the calculated order and structure."}, "notes": ["In the calculated order, spins are parallel out to 3.10 Å, and opposed in all of the Ti3–Ti3 pairs at 3.35 Å and in all of the Ti2–Ti3 pairs at 3.36 Å. An element's sites are numbered as they come in the structure. The real crystal's pattern can be another.", "The values leave out spin–orbit coupling.", "The remaining notes are on the crystal's structure and ground state.", "A real form can lie above another if it is made at high pressure or temperature. DFT can also misrank two forms, as r²SCAN puts rutile above anatase, and hcp Co above bcc."], "caution": "Some of these results are doubtful; see the notes after them.", "structure": {"cell": {"a": 10.545, "c": 5.236}, "sites": [["Ti", "4a", 0, 0, 0.25], ["Ti", "4b", 0, 0.5, 0.25], ["Ti", "16k", 0.0761, 0.2161, 0], ["Sb", "8h", 0.1623, 0.6623, 0]], "relaxed_in": "r²SCAN", "starting_structure": "a calculated one from the Materials Project"}, "values": {"is_altermagnet": false, "largest_spin_moment_within_a_sphere_μB": 0.28, "best_other_order_less_best_altermagnet_meV_per_magnetic_atom": -2.1}, "ground_state": {"method": "r²SCAN", "program": "dft", "energy_above_hull_meV_per_atom": 78, "magnetic_order": "antiferromagnetic", "kind_of_order_is_decided_in_this_method": false}, "notes_on_the_results": {"notes": ["It isn't an altermagnet, since a translation takes one spin's atoms to the other's, which makes the two spins' bands the same at every k-point. Of the orders that were searched, the best altermagnet lies within 4 meV per magnetic atom of it, which is too close to rank. That compares the best order of each sort on the structure and k-points of the search's rougher runs, and so leaves out what each gains by relaxing.", "The remaining notes are on the crystal's structure and ground state.", "The crystal lies 78 meV per atom above another structure of this formula, a measured one (COD 1531827) in space group Pm-3n.", "The magnetic order is undecided, since the lowest states are too close to rank with confidence. Only some starts reach its moments, and DFT often gives such a metal moments that the real one lacks, so this one's may not be real."]}}